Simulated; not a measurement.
{"formula": "Rh2ZrTe3", "space_group": "P2_1/m", "property": "relaxed structure and formation energy", "method": {"name": "r²SCAN+rVV10", "program": "dft", "known_error": "On layered crystals in our tests, it missed measured formation enthalpies by 0.08 eV per atom and volumes by 1.9% on average. Its competing phases and elements may have used any of our builds. Put on one zero, their energies agreed within 0.13 meV per atom in nine of ten, but about one magnetic run in fifty ended in another state."}, "notes": ["The values with spin–orbit coupling rest on a further run, with no atom moved. All the others leave it out.", "The hull is built from a list of measured and predicted phases of these elements, in the same method. Most of those were relaxed by a learned potential and then loosely by DFT, which in a few left the potential's cell as it was.", "In our tests the cohesive energies of 22 transition metals missed by 0.4 eV per atom on average, and a compound carries its elements' errors in proportion.", "The states at the Fermi level are averaged over about 0.1 eV.", "A label such as Rh1 counts that element's sites, in the structure's order.", "The formation energy is relative to fcc Rh, ω-Zr (lower in r²SCAN+rVV10 than its usual form) and trigonal Te.", "Our list of phases has no other structure of this formula, so none was compared."], "values": {"formation_energy_eV_per_atom": -0.61, "energy_above_hull_meV_per_atom": 115, "cohesive_energy_eV_per_atom": 4.8, "band_gap_eV": 0.0, "states_at_fermi_level_per_eV_per_atom": 0.68, "unenhanced_sommerfeld_coefficient_mJ_per_K2_per_mol_of_atoms": 1.61, "density_g_per_cm3": 7.63, "volume_Å3_per_atom": 24.65, "magnetic_order": "none", "formation_energy_with_spin_orbit_eV_per_atom": -0.604, "band_gap_with_spin_orbit_eV": 0.0, "states_at_fermi_level_with_spin_orbit_per_eV_per_atom": 0.69, "dimensions_of_bonding": 2, "is_polar": false, "nearest_neighbours_Å": {"Rh–Te": 2.58, "Rh–Zr": 2.82}, "neighbours": {"Rh1": "4 Te (2 at 2.61, 1 at 2.70 and 1 at 2.71 Å), 2 Rh at 2.72 Å and 3 Zr (1 at 2.82 and 2 at 2.88 Å) [RhTe₄ tetrahedron, angles 102 to 119°]", "Rh2": "4 Te (2 at 2.58, 1 at 2.64 and 1 at 2.67 Å), 2 Rh at 2.82 Å and 2 Zr at 3.14 Å [RhTe₄ tetrahedron, angles 89 to 117°]", "Zr": "5 Rh (1 at 2.82, 2 at 2.88 and 2 at 3.14 Å) and 5 Te (2 at 2.88, 1 at 2.90 and 2 at 3.12 Å) [1 more Te at 3.64 Å]", "Te1": "3 Rh (2 at 2.58 and 1 at 2.64 Å) and 1 Zr at 2.90 Å", "Te2": "3 Rh (2 at 2.61 and 1 at 2.71 Å) and 2 Zr at 3.12 Å", "Te3": "2 Rh at 2.67 and 2.70 Å and 2 Zr at 2.88 Å"}, "lowest_mixture_of_other_formulas": [{"formula": "RhTe2", "space_group": "C2/m", "share_of_atoms": 0.438, "formation_energy_eV_per_atom": -0.479, "structure_is_by_analogy": true}, {"formula": "ZrTe2", "space_group": "P-3m1", "share_of_atoms": 0.312, "formation_energy_eV_per_atom": -1.057, "structure_is_from": "the Materials Project"}, {"formula": "ZrRh3", "space_group": "Pm-3m", "share_of_atoms": 0.25, "formation_energy_eV_per_atom": -0.739, "structure_is_from": "the Materials Project"}], "energy_above_that_mixture_meV_per_atom": 115}, "structure": {"cell": {"a": 7.272, "b": 4.061, "c": 10.214, "beta": 101.33}, "sites": [["Rh", "2e", 0.0481, 0.25, 0.4248], ["Rh", "2e", 0.5756, 0.25, 0.0903], ["Zr", "2e", 0.2086, 0.25, 0.6992], ["Te", "2e", 0.5983, 0.25, 0.8354], ["Te", "2e", 0.7239, 0.25, 0.5183], ["Te", "2e", 0.9491, 0.25, 0.156]], "relaxed_in": "r²SCAN+rVV10", "before_relaxation": {"source": "a calculated one from the Alexandria database", "space_group": "P2_1/m", "cell": {"a": 7.449, "b": 4.075, "c": 10.321, "beta": 101.41}, "sites": [["Rh", "2e", 0.0494, 0.25, 0.425], ["Rh", "2e", 0.5828, 0.25, 0.0908], ["Zr", "2e", 0.2074, 0.25, 0.7012], ["Te", "2e", 0.5906, 0.25, 0.8343], ["Te", "2e", 0.7251, 0.25, 0.5146], ["Te", "2e", 0.9514, 0.25, 0.1571]]}}, "notes_on_the_results": {"notes": ["DFT reaches this structure both by itself and after a learned potential has taken the relaxation's first steps. No distortion of lower symmetry was looked for, except any that an order of spins or orbitals brings, so the crystal may be unstable against one.", "Through its 4 Te, Rh1 shares edges with 2 Rh and 3 Zr, and corners with 3 Rh (Rh–Te–Rh 102 to 108°) and 2 Zr. Through its 4 Te, Rh2 shares edges with 2 Rh and 2 Zr, and corners with 3 Rh (Rh–Te–Rh 104 to 108°) and 1 Zr. Through its 5 Te, Zr shares edges with 5 Rh and 2 Zr, and corners with 3 Rh.", "The strongest bonds, judged by their lengths, form layers, and the shortest contact between those is Te–Te at 3.53 Å.", "The RhTe₂ in the mixture lies 24 meV per atom below a measured form, which is in space group Pa-3 (COD 4124648).", "No lower state came from starting with parallel or opposed spins."]}, "run_times": {"relaxation_and_ground_state": ["The learned potential PET-MAD, first guess at the structure, which DFT may not use (12 atoms): 11 s on 4 vCPUs (Intel Xeon).", "r²SCAN+rVV10 single point, 2 runs (12 atoms, 30 k-points, spin-polarised): 33 to 42 s each on 4 vCPUs (Intel Xeon).", "r²SCAN+rVV10 single point, 11 runs (light settings): from 8 s (12 atoms, 120 k-points) to 64 s (24 atoms, 60 k-points, spin-polarised) on 16 vCPUs (Intel Xeon), summing to 5.3 min.", "r²SCAN+rVV10 relaxation, 4 runs (12 atoms): from 7 s (48 k-points, 5 steps) to 42 s (320 k-points, 6 steps) on 16 vCPUs (Intel Xeon), summing to 1.7 min.", "r²SCAN+rVV10 single point with band energies (12 atoms, 150 k-points, bands at 234 k-points): 24 s on 16 vCPUs (Intel Xeon).", "r²SCAN+rVV10 single point with density of states (12 atoms, 72 k-points, 576-point k-mesh for the density of states): 19 s on 16 vCPUs (Intel Xeon).", "r²SCAN+rVV10+SOC single point with density of states (12 atoms, 72 k-points, 576-point k-mesh for the density of states): 72 s on 16 vCPUs (Intel Xeon).", "Together these used 2.5 vCPU-hours."]}}